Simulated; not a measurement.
{"formula": "Rb2CdBr3Cl", "space_group": "Immm", "property": "electric field gradients and quadrupole couplings", "method": {"name": "r²SCAN+rVV10", "program": "dft", "known_error": "In our tests on 74 crystals, 83 quadrupole couplings of various elements lay typically 10% from the measured ones, and within 25% four times in five, though small ones can be far off."}, "notes": ["The gradients are for atoms at rest. Vzz is the tensor's principal value of largest size. A coupling is the size of eQVzz/h, for the isotope's tabulated quadrupole moment Q (Stone, IAEA, INDC(NDS)-0833, 2021). A site's number counts its element's sites in the structure's order.", "The remaining notes are on the crystal's structure and ground state.", "The gap of a halide in r²SCAN+rVV10 is typically 25 to 35% too narrow, by our tests."], "structure": {"cell": {"a": 5.217, "b": 5.42, "c": 16.896}, "sites": [["Rb", "4i", 0, 0, 0.3622], ["Cd", "2a", 0, 0, 0], ["Br", "2d", 0.5, 0, 0.5], ["Br", "4i", 0, 0, 0.1625], ["Cl", "2b", 0, 0.5, 0.5]], "relaxed_in": "r²SCAN+rVV10", "starting_structure": "a calculated one from the Alexandria database"}, "values": {"sites": {"Rb": {"Vzz_1e21_V_per_m2": -0.95, "asymmetry": 0.4, "isotope": "87Rb", "quadrupole_coupling_size_MHz": 3.08, "highest_NQR_line_MHz": 1.58}, "Cd": {"Vzz_1e21_V_per_m2": -2.63, "asymmetry": 0.37}, "Br1": {"Vzz_1e21_V_per_m2": 22.9, "asymmetry": 0.13, "isotope": "79Br", "quadrupole_coupling_size_MHz": 171, "highest_NQR_line_MHz": 85.6}, "Br2": {"Vzz_1e21_V_per_m2": 15.1, "asymmetry": 0.05, "isotope": "79Br", "quadrupole_coupling_size_MHz": 113, "highest_NQR_line_MHz": 56.6}, "Cl": {"Vzz_1e21_V_per_m2": 11.2, "asymmetry": 0.16, "Vzz_axis": "along a (towards a neighbouring Cd)", "isotope": "35Cl", "quadrupole_coupling_size_MHz": 22.1, "highest_NQR_line_MHz": 11.1}}}, "ground_state": {"method": "r²SCAN+rVV10", "program": "dft", "energy_above_hull_meV_per_atom": 17, "magnetic_order": "none"}, "notes_on_the_results": {"notes": ["By Löwdin's projections, Cl's p orbital along the axis of Vzz holds 1.82 electrons, and the two across it 1.96 each on average. These counts move charge from anions to cations, so they compare only between sites with like neighbours, and to about 0.03 electron. In our tests an imbalance of under 0.2 electron followed the gradient poorly."]}, "run_times": {"this_property": ["r²SCAN+rVV10 single point with electric field gradients (7 atoms, 147 k-points): 20 s on 4 vCPUs (Intel Xeon).", "r²SCAN+rVV10 single point (7 atoms, 147 k-points): 25 s on 4 vCPUs (Intel Xeon).", "Together these used 3.0 vCPU-minutes."]}}